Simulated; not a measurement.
{"series": "Core levels after adsorption of compounds of Mo on hydroxylated anatase TiO₂(001), with 4.7 terminal OH per nm²", "what_changes": "the ligands", "about": "These values are gathered from the members' own records, and the series may have further members that aren't given here. A pair of members is compared in the methods that have both. The methods disagree on it if two put it in opposite orders, each by more than any stated margin, and it's otherwise too close to tell if one is within that margin. Signs are counted likewise. A percentage is null where the mean size is within the margin. Agreement between methods doesn't show that they're right.", "quantities": [{"quantity": "Mo 3d5/2 binding energy from the clean face's vacuum level, in eV", "methods_and_checks": ["Plane-wave PAW DFT in VASP 6.6.1, as the difference of total energies with and without a core hole, corrected on a surface for the hole's periodic images. Each functional takes the same structure, which r²SCAN+rVV10 in our DFT code relaxed, mostly from a learned potential's proposal. Each element's binding energies are tied to one measured line, so the functionals' agreement on their size shows little, and it's their changes between members that test them. The runs have a frozen core, and on our test molecules r²SCAN's 2p shifts of Al, Si, P and S were on average 6 to 7% larger than all-electron PySCF's, by up to 0.6 eV, and some metals' were off by as large a share or more. A small shift whose initial- and final-state parts nearly cancel can be off by a larger one. A member with unlike atoms of an element gives the sort that its note names. Unless the quantity names an element, that atom can be of another element from one member to the next, as the one that binds comes first. Outside metals each face has its own zero, its vacuum level, so a change of binding energy between faces includes that of their potentials, and spectra wouldn't show it as it stands. Members can differ in their site and coverage, and their own records have the known errors."], "members": [{"member": "MoO2Cl2", "note": "3d5/2 of Mo in MoO2Cl2, bonded to 2 O and 2 Cl, and to O of the surface; its own record has a doubt; its sort is unchecked against measurements. Its energy was slow to settle, probably as electrons drifted into a level that the hole pulls down, so every functional's value may include some or all of that transfer.", "HSE06": 239.35, "PBEsol": 237.91}, {"member": "MoOCl4", "note": "3d5/2 of Mo in MoOCl4, bonded to O and 4 Cl, and to O of the surface; its own record has a doubt; its sort is unchecked against measurements. Its energy was slow to settle, probably as electrons drifted into a level that the hole pulls down, so every functional's value may include some or all of that transfer. Its values, but for PBEsol's, are from a second start, which stops sooner, with less transfer of electrons, and where a transfer is real the first may be the better.", "HSE06": 239.55, "PBEsol": 238.16}, {"member": "MoF6", "note": "3d5/2 of Mo in MoF6, bonded to 6 F, and to O of the surface; its own record has a doubt; its sort is unchecked against measurements. Its energy was slow to settle, probably as electrons drifted into a level that the hole pulls down, so every functional's value may include some or all of that transfer.", "r²SCAN": 240.34, "HSE06": 241.6, "PBEsol": 239.66}]}, {"quantity": "shift of the named atom's line from the free molecule's, in eV", "methods_and_checks": ["Plane-wave PAW DFT in VASP 6.6.1, as the difference of total energies with and without a core hole, corrected on a surface for the hole's periodic images. Each functional takes the same structure, which r²SCAN+rVV10 in our DFT code relaxed, mostly from a learned potential's proposal. Each element's binding energies are tied to one measured line, so the functionals' agreement on their size shows little, and it's their changes between members that test them. The runs have a frozen core, and on our test molecules r²SCAN's 2p shifts of Al, Si, P and S were on average 6 to 7% larger than all-electron PySCF's, by up to 0.6 eV, and some metals' were off by as large a share or more. A small shift whose initial- and final-state parts nearly cancel can be off by a larger one. A member with unlike atoms of an element gives the sort that its note names. Unless the quantity names an element, that atom can be of another element from one member to the next, as the one that binds comes first. Outside metals each face has its own zero, its vacuum level, so a change of binding energy between faces includes that of their potentials, and spectra wouldn't show it as it stands. Members can differ in their site and coverage, and their own records have the known errors."], "members": [{"member": "MoO2Cl2", "note": "3d5/2 of Mo in MoO2Cl2, bonded to 2 O and 2 Cl, and to O of the surface; counted from free MoO2Cl2's Mo bonded to 2 O and 2 Cl; its own record has a doubt; its sort is unchecked against measurements. Its energy was slow to settle, probably as electrons drifted into a level that the hole pulls down, so every functional's value may include some or all of that transfer.", "HSE06": -0.92, "PBEsol": -1.23}, {"member": "MoOCl4", "note": "3d5/2 of Mo in MoOCl4, bonded to O and 4 Cl, and to O of the surface; counted from free MoOCl4's Mo bonded to O and 4 Cl; its own record has a doubt; its sort is unchecked against measurements. Its energy was slow to settle, probably as electrons drifted into a level that the hole pulls down, so every functional's value may include some or all of that transfer. Its values, but for PBEsol's, are from a second start, which stops sooner, with less transfer of electrons, and where a transfer is real the first may be the better.", "HSE06": -1.24, "PBEsol": -1.38}, {"member": "MoF6", "note": "3d5/2 of Mo in MoF6, bonded to 6 F, and to O of the surface; counted from free MoF6's Mo bonded to 6 F; its own record has a doubt; its sort is unchecked against measurements. Its energy was slow to settle, probably as electrons drifted into a level that the hole pulls down, so every functional's value may include some or all of that transfer.", "r²SCAN": -3.33, "HSE06": -3.23, "PBEsol": -3.25}]}, {"quantity": "Cl 2p3/2 binding energy from the clean face's vacuum level, in eV", "methods_and_checks": ["Plane-wave PAW DFT in VASP 6.6.1, as the difference of total energies with and without a core hole, corrected on a surface for the hole's periodic images. Each functional takes the same structure, which r²SCAN+rVV10 in our DFT code relaxed, mostly from a learned potential's proposal. Each element's binding energies are tied to one measured line, so the functionals' agreement on their size shows little, and it's their changes between members that test them. The runs have a frozen core, and on our test molecules r²SCAN's 2p shifts of Al, Si, P and S were on average 6 to 7% larger than all-electron PySCF's, by up to 0.6 eV, and some metals' were off by as large a share or more. A small shift whose initial- and final-state parts nearly cancel can be off by a larger one. A member with unlike atoms of an element gives the sort that its note names. Unless the quantity names an element, that atom can be of another element from one member to the next, as the one that binds comes first. Outside metals each face has its own zero, its vacuum level, so a change of binding energy between faces includes that of their potentials, and spectra wouldn't show it as it stands. Members can differ in their site and coverage, and their own records have the known errors."], "members": [{"member": "MoO2Cl2", "note": "2p3/2 of Cl in MoO2Cl2, bonded to Mo, and to Ti of the surface; its sort is unchecked against measurements", "r²SCAN": 204.65, "HSE06": 204.78, "PBEsol": 204.6}, {"member": "MoOCl4", "note": "2p3/2 of Cl in MoOCl4, bonded to Mo; its sort is unchecked against measurements", "r²SCAN": 204.4, "HSE06": 204.46, "PBEsol": 204.4}], "agreement": {"margin": 0.1, "all methods": {"on_each_member's_sign": {"agree": 2, "disagree": 0}, "on_each_pair's_order": {"agree": 1, "disagree": 0}}, "HSE06 against r²SCAN": {"on_each_member's_sign": {"agree": 2, "disagree": 0}, "on_each_pair's_order": {"agree": 1, "disagree": 0}, "mean_difference": 0.095, "mean_absolute_difference_as_percent_of_the_mean_size": 0.0, "mean_absolute_difference_in_changes_between_members_as_percent_of_their_mean_size": 28.0}, "PBEsol against r²SCAN": {"on_each_member's_sign": {"agree": 2, "disagree": 0}, "on_each_pair's_order": {"agree": 1, "disagree": 0}, "mean_difference": -0.025, "mean_absolute_difference_as_percent_of_the_mean_size": 0.0, "mean_absolute_difference_in_changes_between_members_as_percent_of_their_mean_size": 20.0}}}, {"quantity": "O 1s binding energy from the clean face's vacuum level, in eV", "methods_and_checks": ["Plane-wave PAW DFT in VASP 6.6.1, as the difference of total energies with and without a core hole, corrected on a surface for the hole's periodic images. Each functional takes the same structure, which r²SCAN+rVV10 in our DFT code relaxed, mostly from a learned potential's proposal. Each element's binding energies are tied to one measured line, so the functionals' agreement on their size shows little, and it's their changes between members that test them. The runs have a frozen core, and on our test molecules r²SCAN's 2p shifts of Al, Si, P and S were on average 6 to 7% larger than all-electron PySCF's, by up to 0.6 eV, and some metals' were off by as large a share or more. A small shift whose initial- and final-state parts nearly cancel can be off by a larger one. A member with unlike atoms of an element gives the sort that its note names. Unless the quantity names an element, that atom can be of another element from one member to the next, as the one that binds comes first. Outside metals each face has its own zero, its vacuum level, so a change of binding energy between faces includes that of their potentials, and spectra wouldn't show it as it stands. Members can differ in their site and coverage, and their own records have the known errors."], "members": [{"member": "MoO2Cl2", "note": "1s of O in MoO2Cl2, bonded to Mo, and to Ti of the surface; its sort is unchecked against measurements", "r²SCAN": 536.85, "HSE06": 536.96, "PBEsol": 536.86}, {"member": "MoOCl4", "note": "1s of O in MoOCl4, bonded to Mo; its own record has a doubt; its sort is unchecked against measurements. Its energy was slow to settle, probably as electrons drifted into a level that the hole pulls down, so every functional's value may include some or all of that transfer.", "r²SCAN": 537.5, "HSE06": 537.69, "PBEsol": 537.46}], "agreement": {"margin": 0.1, "all methods": {"on_each_member's_sign": {"agree": 2, "disagree": 0}, "on_each_pair's_order": {"agree": 1, "disagree": 0}}, "HSE06 against r²SCAN": {"on_each_member's_sign": {"agree": 2, "disagree": 0}, "on_each_pair's_order": {"agree": 1, "disagree": 0}, "mean_difference": 0.15, "mean_absolute_difference_as_percent_of_the_mean_size": 0.0, "mean_absolute_difference_in_changes_between_members_as_percent_of_their_mean_size": 12.3}, "PBEsol against r²SCAN": {"on_each_member's_sign": {"agree": 2, "disagree": 0}, "on_each_pair's_order": {"agree": 1, "disagree": 0}, "mean_difference": -0.015, "mean_absolute_difference_as_percent_of_the_mean_size": 0.0, "mean_absolute_difference_in_changes_between_members_as_percent_of_their_mean_size": 7.7}}}, {"quantity": "shift from the substrate's own line, of a surface atom that the species has changed, in eV", "methods_and_checks": ["Plane-wave PAW DFT in VASP 6.6.1, as the difference of total energies with and without a core hole, corrected on a surface for the hole's periodic images. Each functional takes the same structure, which r²SCAN+rVV10 in our DFT code relaxed, mostly from a learned potential's proposal. Each element's binding energies are tied to one measured line, so the functionals' agreement on their size shows little, and it's their changes between members that test them. The runs have a frozen core, and on our test molecules r²SCAN's 2p shifts of Al, Si, P and S were on average 6 to 7% larger than all-electron PySCF's, by up to 0.6 eV, and some metals' were off by as large a share or more. A small shift whose initial- and final-state parts nearly cancel can be off by a larger one. A member with unlike atoms of an element gives the sort that its note names. Unless the quantity names an element, that atom can be of another element from one member to the next, as the one that binds comes first. Outside metals each face has its own zero, its vacuum level, so a change of binding energy between faces includes that of their potentials, and spectra wouldn't show it as it stands. Members can differ in their site and coverage, and their own records have the known errors."], "members": [{"member": "MoO2Cl2", "note": "2p3/2 of surface Ti bonded to 5 O, and to O of the species; its sort is unchecked against measurements", "r²SCAN": 0.17, "HSE06": 0.16, "PBEsol": 0.16}, {"member": "MoOCl4", "note": "1s of surface O bonded to H and Ti, and to Mo of the species; its sort is unchecked against measurements", "r²SCAN": 0.88, "HSE06": 0.84, "PBEsol": 0.83}, {"member": "MoF6", "note": "2p3/2 of surface Ti bonded to 5 O, and to F of the species; the mean of 1 at 0.04 and 1 at 0.31 in r²SCAN; its sort is unchecked against measurements", "r²SCAN": 0.17, "HSE06": 0.17, "PBEsol": 0.16}], "agreement": {"margin": 0.1, "all methods": {"on_each_member's_sign": {"agree": 3, "disagree": 0}, "on_each_pair's_order": {"agree": 2, "disagree": 0, "too_close_to_tell": 1}}, "HSE06 against r²SCAN": {"on_each_member's_sign": {"agree": 3, "disagree": 0}, "on_each_pair's_order": {"agree": 2, "disagree": 0, "too_close_to_tell": 1}, "mean_difference": -0.0167, "mean_absolute_difference_as_percent_of_the_mean_size": 4.1, "mean_absolute_difference_in_changes_between_members_as_percent_of_their_mean_size": 5.6}, "PBEsol against r²SCAN": {"on_each_member's_sign": {"agree": 3, "disagree": 0}, "on_each_pair's_order": {"agree": 2, "disagree": 0, "too_close_to_tell": 1}, "mean_difference": -0.0233, "mean_absolute_difference_as_percent_of_the_mean_size": 5.7, "mean_absolute_difference_in_changes_between_members_as_percent_of_their_mean_size": 5.6}}}]}